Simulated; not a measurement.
{"formula": "NaMo2(PO4)3", "space_group": "C2", "property": "band gap", "method": {"name": "HSE06, without phonons or spin–orbit coupling", "program": "dft", "known_error": "In our one test on a magnet of a 4d or 5d metal HSE06's gap was about 2 eV wider than the measured one, and in 44 magnetic insulators of 3d metals it missed by 0.7 eV on average."}, "notes": ["Those differ slightly, which adds to the error of any difference between the runs, and can by itself fail a check.", "Whether the gap is direct is judged in the zone of the magnetic cell, which is twice as large as the crystal's primitive cell and folds its bands.", "An atomic sphere holds only a third to three quarters of a 4d or 5d ion's spin.", "The remaining notes are on the crystal's structure and ground state.", "The gap in r²SCAN+U may be too narrow, but a U on Mo or W can also open a gap in a crystal that is really a metal.", "r²SCAN+U can choose the wrong magnetic order, or give one to a crystal that really has none.", "With a U, an order of the d orbitals can distort a crystal far more than it really does."], "caution": "Some of these results are doubtful; see the notes after them.", "values": {"band_gap_eV": 1.89, "gap_type": "indirect, but nearly direct", "least_direct_gap_eV": 1.91, "sizes_of_the_largest_moments_within_atomic_spheres_μB": {"Mo": 1.09}}, "structure": {"cell": {"a": 15.146, "b": 8.654, "c": 8.919, "beta": 124.48}, "sites": [["Na", "4c", 0.2475, 0, 0.2507], ["Mo", "4c", 0.1058, 0.4968, 0.318], ["Mo", "4c", 0.1056, 0.9974, 0.8186], ["P", "2a", 0, 0.2067, 0], ["P", "2b", 0, 0.2889, 0.5], ["P", "4c", 0.1437, 0.8529, 0.4968], ["P", "4c", 0.1454, 0.64, 0.9983], ["O", "4c", 0.0416, 0.9127, 0.3217], ["O", "4c", 0.0475, 0.5766, 0.8246], ["O", "4c", 0.0614, 0.1894, 0.6719], ["O", "4c", 0.0631, 0.305, 0.174], ["O", "4c", 0.0834, 0.1078, 0.0003], ["O", "4c", 0.0828, 0.3891, 0.4982], ["O", "4c", 0.1459, 0.8828, 0.6662], ["O", "4c", 0.1481, 0.5986, 0.1674], ["O", "4c", 0.1523, 0.6756, 0.4867], ["O", "4c", 0.1523, 0.8171, 0.9948], ["O", "4c", 0.2372, 0.9266, 0.5029], ["O", "4c", 0.2436, 0.5718, 0.011]], "relaxed_in": "r²SCAN+U (U = 2.7 eV on Mo)", "starting_structure": "a measured one from the Crystallography Open Database"}, "ground_state": {"method": "r²SCAN+U", "program": "dft", "energy_above_hull_meV_per_atom": 0, "band_gap_eV": 1.54, "magnetic_order": "antiferromagnetic"}, "notes_on_the_results": {"notes": ["HSE06 can hold up moments and open a false gap in a compound of a 4d or 5d metal that is really a metal, as many ruthenates and molybdates are.", "The remaining notes are on the crystal's structure and ground state.", "The crystal's relaxation began in space group R-3c with 36 atoms in the primitive cell, and didn't keep that symmetry."]}, "run_times": {"this_property": ["HSE06 single point with band energies (72 atoms, 4 k-points, bands at 5 k-points, spin-polarised): 3.5 min on 32 vCPUs (AMD EPYC).", "PBEsol+U single point, 2 runs (72 atoms, 4 k-points, spin-polarised): 59 to 71 s each on 4 vCPUs (AMD EPYC).", "PBEsol+U search for the lowest filling of the orbitals (72 atoms, 4 k-points, spin-polarised, light settings): 4.3 min on 16 vCPUs (AMD EPYC).", "HSE06 single point with band energies (72 atoms, 4 k-points, bands at 5 k-points, spin-polarised): 18 min on 32 vCPUs (AMD EPYC).", "Together these used 13 vCPU-hours."]}}